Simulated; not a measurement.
{"property": "adsorption energy", "adsorbate": "Sn(NMe2)4", "adsorbate_name": "tetrakis(dimethylamido)tin", "adsorbate_formula": "C8H24N4Sn", "surface": "Ir(111), with a quarter layer of O in fcc hollows (2×2)", "series": ["Adsorption of the compounds M(NMe2)4 on Ir(111), with a quarter layer of O in fcc hollows (2×2), changing the central atom M", "Adsorption of Sn(NMe2)4 on metals with adsorbed O, changing the metal, with its usual cover of O"], "definition": "The energy of the slab with one adsorbate, less those of the relaxed clean slab and the free adsorbate, so that a negative one means binding. It has no zero-point, thermal or spin–orbit term.", "method": "Plane-wave PAW DFT, with a dipole correction and Gaussian smearing of 0.2 eV, extrapolated to none. r²SCAN+rVV10 relaxed the slabs at a cutoff of 570 eV with a shifted 2×2 mesh, and their energies are single points with a shifted 3×3 mesh. rev-vdW-DF2 and vdW-DF2 each relaxed the lowest structure and its references again, with no search of its own (so a looser form may be lower in it) and with the slab scaled to its own lattice, at 510 eV (570 for vdW-DF2). The free adsorbate is in a box, at Γ with 0.01 eV of smearing, relaxed from a conformer that the learned potential OrbMol chose. The DFT code's cutoffs are the middle of a smooth edge, and its single points have its search for lower electronic states. The slab's runs have no spin.", "slab": "The slab was cut from the bulk crystal, with 4 atomic layers. The lowest 2 are held at the bulk's places. Its cell has 64 Ir and 4 O, and one adsorbate on one side, which is 0.98 per nm².", "search": "The learned potential PET-MAD with D3 and another learned potential proposed poses from 240 starts and 48 further moves. DFT took a few steps in 8 trials, and went on to relax 1. The search was for the whole molecule, and didn't look for its reactions, whose products may lie much lower. Starts were put in contact, so a barrier may lie between the gas and a structure here.", "known_errors": "This sort of face wasn't checked against measurements. On others r²SCAN+rVV10 mostly bound small adsorbates too strongly, with mean errors of 23% for atoms, radicals and CO on bare metals, 31% for other molecules there and 41% on bare conducting compounds. Against the RPA on its own structures, on Cu, Ru, Mo and TiN, r²SCAN+rVV10 bound molecules more strongly by 0.42 eV on average (44%, in 38 cases), and atoms and radicals by 0.45 eV (12%, in 17). rev-vdW-DF2 did so by 21% and 13%. In 70 random cases, two searches that were at least as thorough as this one differed by over 0.05 eV in five (by up to 1.2 eV, or about 50%), and in a sixth only one of them found a minimum with the molecule whole. So a lower structure is missed in a few per cent or more. In 25 cases, 1.3 to 2 times the area moved the energy by 0.02 eV on average (1%), and 0.19 at most. On ten metallic faces two more held layers moved CO's and O's energies by 0.06 eV on average (2%), and by 0.13 at most. ", "doubts": ["Some of these results are doubtful; see the notes after them."], "adsorption_energy_eV": {"r²SCAN+rVV10": -3.6, "rev-vdW-DF2": null, "vdW-DF2": null}, "why_null": {"rev-vdW-DF2": "It didn't keep this form in that functional. It is split into C6H18N3Sn (bonded to the surface's Ir) and C2H6N (bonded to the surface's Ir). Within the adsorbate 1 Sn–N bond opened.", "vdW-DF2": "It didn't keep this form in that functional. It is split into C6H18N3Sn (bonded to the surface's Ir) and C2H6N (bonded to the surface's Ir). Within the adsorbate 1 Sn–N bond opened."}, "in_r²SCAN+rVV10": {"geometry": {"about": "A bond here is a distance within 0.4 Å of the sum of two covalent radii, or 0.3 Å with H.", "binding": "Its Sn is bonded to 1 Ir and 1 O of the surface; 2 of its N are each bonded to 1 Ir of the surface.", "bonds_to_the_surface": {"adsorbate Sn (which had bonds to 4 N) to surface Ir (which had 1 O among its neighbours)": {"ang": [2.67], "bond_index_ICOBI": [0.38]}, "adsorbate N (which had bonds to 2 C and 1 Sn) to surface Ir": {"ang": [2.15, 2.16], "bond_index_ICOBI": [0.5, 0.49]}, "adsorbate Sn (which had bonds to 4 N) to surface O (which had bonds to 3 Ir)": {"ang": [2.4], "bond_index_ICOBI": [0.2]}}, "height_of_its_lowest_N_over_the_outermost_O_ang": 1.07, "its_most_changed_bonds_free_and_adsorbed_ang": {"Sn–N": [[2.033, 2.466], [2.033, 2.432], [2.033, 2.065], [2.033, 2.057]], "C–N": [[1.451, 1.474], [1.451, 1.473], [1.451, 1.472], [1.451, 1.472]], "C–H": [[1.102, 1.085], [1.102, 1.092], [1.102, 1.093], [1.091, 1.083]]}, "largest_move_in_the_slab_but_for_H_ang": {"Ir": 0.23}, "shortest_distance_to_its_periodic_images_ang": 2.42}, "parts_of_the_energy_eV": {"straining_the_slab": 0.63, "straining_the_adsorbate": 2.51, "between_its_periodic_images_without_the_slab": -0.05, "joining_the_two_in_those_shapes": -6.69}, "rVV10's_term_within_the_whole_eV": -1.51, "bader_charges_e": {"net_on_the_adsorbate's_atoms": 0.37, "at_its_closest_bonds_before_and_after": {"surface Ir (which had 1 O among its neighbours)": [0.23, 0.01], "adsorbate N (which had bonds to 2 C and 1 Sn)": [-1.23, -1.04], "surface Ir": [-0.06, 0.17], "adsorbate Sn (which had bonds to 4 N)": [2.14, 1.94]}}, "dipole_of_the_free_adsorbate_debye": 0.0, "work_function_clean_and_covered_eV": [5.76, 4.37], "d_band_centre_of_the_clean_site_from_the_fermi_level_eV": {"Ir": -2.52}, "structure": {"about": "In Å, from the slab's nearest atom, with z along the outward normal.", "cell_ang": [[10.844, 0.0, 0.0], [-5.422, 9.391, 0.0], [0.0, 0.0, 32.0]], "adsorbate": ["Sn -1.17 -3.88 1.47", "C -3.55 -5.32 2.91", "N -2.36 -4.51 3.03", "C -2.34 -3.81 4.30", "H -4.46 -4.73 3.12", "H -3.54 -6.15 3.64", "H -3.66 -5.74 1.92", "H -1.57 -3.05 4.33", "H -2.17 -4.51 5.14", "H -3.31 -3.32 4.50", "C 1.29 -2.11 2.16", "N 0.30 -3.05 2.65", "C 0.82 -3.78 3.79", "H 0.88 -1.48 1.38", "H 2.19 -2.60 1.76", "H 1.61 -1.46 2.99", "H 0.95 -3.10 4.64", "H 0.14 -4.57 4.10", "H 1.80 -4.23 3.59", "C -3.97 -2.29 1.67", "N -2.66 -1.96 1.08", "C -2.17 -0.81 1.85", "H -4.68 -1.47 1.53", "H -4.39 -3.20 1.24", "H -3.85 -2.45 2.75", "H -2.83 0.06 1.72", "H -1.16 -0.53 1.56", "H -2.16 -1.07 2.92", "C 0.95 -6.27 1.80", "N -0.32 -6.12 1.07", "C -1.22 -7.12 1.69", "H 0.75 -6.30 2.87", "H 1.62 -5.44 1.58", "H 1.45 -7.20 1.52", "H -2.20 -7.13 1.20", "H -1.36 -6.86 2.74", "H -0.79 -8.12 1.62"], "nearest_atoms_of_the_slab": ["O 0.00 0.00 0.00", "O 2.73 -4.71 0.02", "Ir -2.74 -1.65 -1.05", "Ir -0.07 -6.30 -1.06", "O -0.05 -9.45 0.00", "O -2.83 -4.80 -0.01", "Ir -4.19 -3.93 -1.25", "Ir -2.77 -6.40 -1.25", "Ir -1.29 -3.91 -1.19", "Ir -0.01 -1.64 -1.23", "Ir -5.46 -1.68 -1.23", "Ir -1.44 -8.64 -1.24", "Ir 1.37 -8.62 -1.20", "Ir -1.45 0.77 -1.22", "Ir 2.67 -6.36 -1.21", "Ir 1.31 -3.93 -1.22", "Ir 2.69 -1.61 -1.28", "Ir -4.04 -8.63 -1.23", "Ir -6.76 -3.93 -1.22", "Ir -5.46 -6.32 -1.29"]}}, "orbital_levels_from_the_vacuum_eV": {"about": "An empty level within 1.2 eV of the vacuum is left out.", "r²SCAN+rVV10": {"free_adsorbate": {"highest_filled": -4.72}}}, "notes_on_the_results": {"doubts": ["It counts as whole, but has 2 Sn–N bonds stretched by over 18%, and so has gone part of the way to a reaction."]}, "runs_below": "They are those on the slab with its adsorbate, and any that ran out of memory. The references' had like inputs, and are left out with their warnings. The first steps were stopped after six on purpose, which the DFT code can call a failure.", "run_times": ["run in the DFT code that needed more memory: 44 s on 8 vCPUs (AMD EPYC).", "relaxations with a learned potential, and not DFT (105 atoms): 47 s on one shared H100.", "search for poses with the learned potential PET-MAD-S 1.6.0 and D3 (105 atoms): 1,904 s on 16 vCPUs (AMD EPYC).", "r²SCAN+rVV10 first steps from several poses in the DFT code, 2 runs (105 atoms): 1,552 to 2,060 s each on 8 vCPUs (Intel Xeon).", "r²SCAN+rVV10 relaxation (105 atoms): 392 s on 8 vCPUs (AMD EPYC).", "r²SCAN+rVV10 single point (105 atoms): 475 s on 16 vCPUs (AMD EPYC).", "rev-vdW-DF2 relaxation (105 atoms): 1,620 s on 8 vCPUs (Intel Xeon).", "rev-vdW-DF2 single point (105 atoms): 56 s on 16 vCPUs (AMD EPYC).", "vdW-DF2 relaxation (105 atoms): 1,658 s on 8 vCPUs (Intel Xeon).", "vdW-DF2 single point (105 atoms): 190 s on 16 vCPUs (Intel Xeon)."]}